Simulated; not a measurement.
{"formula": "Ca3PdPt8", "space_group": "R3m", "property": "Bader charges", "method": {"name": "r²SCAN, with Bader's analysis of the density", "program": "our DFT code", "known_error": "In our tests on over 100 crystals, our DFT code's and VASP's mean charges of an element differed by 0.01 e in the median, and by about 0.3 e at most, in perchlorates, where our DFT code's match a calculation with all the electrons."}, "notes": ["Sites are numbered by element in the order of the structure's list, and are given only where an element's atoms differ by 0.05 e or more.", "A Bader charge is not an oxidation state: in a salt it's usually smaller, and in an alloy it also counts how the atoms share the space.", "Our own script averages the atoms' charges, and gives any maximum of the density on a bond between two like atoms of a non-metal or metalloid to those atoms.", "Electrons between the atoms, as in an electride, count as an atom's unless the density has a maximum there.", "The values leave out spin–orbit coupling."], "values": {"mean_charges_e": {"Ca": 1.43, "Pd": -0.05, "Pt": -0.53}, "charges_of_unlike_sites_e": {"Pt1": -0.41, "Pt2": -0.63, "Pt3": -0.55, "Pt4": -0.52}, "mean_basin_volumes_Å3": {"Ca": 12.4, "Pd": 18.9, "Pt": 20.1}}, "structure": {"cell": {"a": 5.355, "c": 26.201}, "sites": [["Ca", "3a", 0, 0, 0], ["Ca", "3a", 0, 0, 0.1298], ["Ca", "3a", 0, 0, 0.5138], ["Pd", "3a", 0, 0, 0.6375], ["Pt", "3a", 0, 0, 0.3175], ["Pt", "3a", 0, 0, 0.8178], ["Pt", "9b", 0.1666, 0.8334, 0.4008], ["Pt", "9b", 0.1671, 0.8329, 0.9013]], "relaxed_in": "r²SCAN", "starting_structure": "a calculated one from the Alexandria database"}, "ground_state": {"method": "r²SCAN", "program": "our DFT code", "energy_above_hull_meV_per_atom": 12, "magnetic_order": "none"}, "run_times": {"this_property": ["Our DFT code, r²SCAN single point with Bader charges (12 atoms, 500 k-points): 56 s on 4 vCPUs (AMD EPYC)."]}}